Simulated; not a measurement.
{"formula": "BaTi2O5", "space_group": "Pnma", "property": "point defect", "of": {"defect": "C on O's site", "site": ["O", "4c", 0.3258, 0.25, 0.0694]}, "method": {"name": "HSE06 supercell at one k-point, with the atoms held where r²SCAN left them after a search in PBEsol, and corrected for its size", "program": "VASP 6.6.1, with our DFT code for the band gap and the permittivities, and pydefect 0.10.1 for the correction", "known_error": "Only two deep acceptors' levels were checked, which were 0.06 and 0.13 eV deeper than measured."}, "notes": ["The remaining notes are on the crystal's structure and ground state.", "In a wide-gap oxide of Ti, V, Nb, Ta, Mo or W, the gap in r²SCAN is typically 0 to 15% below the measured edge of absorption, by our tests."], "caution": "Some of these results are doubtful; see the notes after them.", "structure": {"cell": {"a": 10.304, "b": 3.919, "c": 10.913}, "sites": [["Ba", "4c", 0.05, 0.25, 0.177], ["Ti", "4c", 0.1468, 0.25, 0.5923], ["Ti", "4c", 0.2662, 0.25, 0.8974], ["O", "4c", 0.0996, 0.25, 0.9246], ["O", "4c", 0.1992, 0.25, 0.417], ["O", "4c", 0.2654, 0.25, 0.7201], ["O", "4c", 0.3258, 0.25, 0.0694], ["O", "4c", 0.4893, 0.25, 0.8508]], "relaxed_in": "r²SCAN", "starting_structure": "a calculated one from the Materials Project"}, "values": {"host_band_gap_eV": 4.54, "stable_charges": [4, 3, 2, -1, -2], "further_charges_may_be_stable": true, "transition_levels": [{"charges": "+4/+3", "above_valence_band_eV": 2.33, "below_conduction_band_eV": 2.21}, {"charges": "+3/+2", "above_valence_band_eV": 2.57, "below_conduction_band_eV": 1.97}, {"charges": "+2/-1", "above_valence_band_eV": 3.2, "below_conduction_band_eV": 1.33}, {"charges": "-1/-2", "above_valence_band_eV": 3.21, "below_conduction_band_eV": 1.32}]}, "ground_state": {"method": "r²SCAN", "program": "our DFT code", "energy_above_hull_meV_per_atom": 1, "magnetic_order": "none"}, "notes_on_the_results": {"notes": ["Charges from +4 to −2 were calculated, in a supercell of 96 atoms whose images lie 10.3 Å apart. There, at one mean-value k-point, away from Γ, VASP relaxed 21 defect structures with PBEsol, and then, with r²SCAN, the best at each charge that the defect held. A relaxation stops, often at its first step in the second functional, once it is predicted to gain under 4 meV more in the first or 8 meV in the second, and that gain is counted. One that runs out of steps may have up to 50 meV left. The size correction (after Kumagai and Oba) uses a static permittivity of 15 to 25 by axis. Of three sites it is on the one that is lowest at a charge of −2, by 0.87 and 2.10 eV in PBEsol. Its other charges were started only there, and on another site its levels may differ. Of the five sites that O has, only three were calculated.", "VASP then ran HSE06 on seven of the defect's structures and on the perfect cell, with the atoms held. Those are the states that were stable in r²SCAN or might become so, and the hybrid hasn't tested any other charge. The valence-band top is the perfect cell's highest level, moved by r²SCAN's step from its k-point to the true top, and the gap of 4.5 eV is HSE06's by our DFT code.", "As the Fermi level rises through the gap, the defect's charge goes from +4 to +3, then +2, then −1, then −2. (+4/+3) lies 2.33 eV above the valence-band top and 2.21 eV below the conduction-band bottom. (+3/+2) lies 2.57 eV above the valence-band top and 1.97 eV below the conduction-band bottom. (+2/−1) lies 3.20 eV above the valence-band top and 1.33 eV below the conduction-band bottom. It takes more than one electron at once (negative U), and there the charge +1 lies 0.47 eV higher and 0 lies 0.08 eV higher. (−1/−2) lies 3.21 eV above the valence-band top and 1.32 eV below the conduction-band bottom.", "Counting from the valence-band top, the study from r²SCAN's energies, in the same gap, has (+4/+3) at 2.18 eV; (+3/+2) at 2.51 eV; (+2/−1) at 3.04 eV; (−1/−2) at 3.18 eV.", "At a charge of −2, it has 3 Ti at 1.96 Å, where O had 3 Ti at 1.99 Å. At a charge of −1, with one unpaired electron and 58% of the atoms' spin on one C, it has 3 Ti at 2.02 to 2.06 Å, where O had 3 Ti at 1.99 Å. At a charge of +2, it has 2 O at 1.38 to 1.43 Å, where O had 3 Ti at 1.99 Å (of which 3 Ti are now 2.18 to 2.24 Å away), and lies 1.0 Å off the site, and one O atom has moved 1.2 Å towards the defect's site. At a charge of +3, with one unpaired electron and 57% of the atoms' spin on one C and one Ti, it has 2 O at 1.35 Å, where O had 3 Ti at 1.99 Å (of which 3 Ti are now 2.27 to 2.38 Å away), and lies 1.1 Å off the site, and one O atom has moved 1.1 Å towards the defect's site. At a charge of +4, it has 2 O at 1.27 to 1.31 Å, where O had 3 Ti at 1.99 Å (of which 3 Ti are now 2.19 to 3.05 Å away), and lies 1.2 Å off the site, and one O atom has moved 1.0 Å towards the defect's site.", "At a charge of +4, HSE06 leaves a force of 0.8 eV/Å, net of any in the perfect cell, on an atom, so that state might gain up to some tenths of an eV by relaxing.", "No charge more positive than +4 was calculated, though it may reach one, so a level may be missing. Only the nearest neighbours are listed, so longer bonds may be left out.", "The charge +3 is stable by only 0.12 eV, which is within this method's error, so it may not be stable at all. In such a compound of Ti, HSE06's gap may be too wide as well as too narrow, and the levels' depths err with it."]}, "run_times": {"this_property": ["Our DFT code, r²SCAN single point (32 atoms, 24 k-points): 22 s on 4 vCPUs (AMD EPYC).", "Our DFT code, HSE06 single point with band energies (32 atoms, 12 k-points, bands at 1 k-point): 1.8 min on 16 vCPUs (AMD EPYC).", "Our DFT code, r²SCAN single point with band energies (32 atoms, 48 k-points, bands at 4 k-points): 11 s on 16 vCPUs (AMD EPYC).", "Our DFT code, r²SCAN DFPT Γ-point phonons, permittivity and Born charges with their ground state (32 atoms, 24 k-points, further k-points of its own for the field's response): 1.7 min on 16 vCPUs (AMD EPYC).", "pydefect, finite-size charge corrections, 30 runs: 2 to 3 s each on 4 vCPUs (AMD EPYC), summing to 65 s.", "Its runs, timed or not, include those on the perfect crystal, and the semilocal search for the defect's structures."]}}